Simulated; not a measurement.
{"formula": "CoVAsO6", "space_group": "P-31c", "property": "Bader charges", "method": {"name": "r²SCAN+U (U = 2.3 eV on Co and 1 eV on V), with Bader's analysis of the density", "program": "our DFT code", "known_error": "In our tests on over 100 crystals, our DFT code's and VASP's mean charges of an element differed by 0.01 e in the median, and by about 0.3 e at most, in perchlorates, where our DFT code's match a calculation with all the electrons."}, "notes": ["A Bader charge is not an oxidation state: in a salt it's usually smaller, and in an alloy it also counts how the atoms share the space.", "Our own script averages the atoms' charges, and gives any maximum of the density on a bond between two like atoms of a non-metal or metalloid to those atoms.", "The remaining notes are on the crystal's structure and ground state.", "In our tests on oxides, the gap in r²SCAN with a U missed measured ones by 0.5 eV on average, and was about as often too wide as too narrow.", "r²SCAN+U can choose the wrong magnetic order, or give one to a crystal that really has none."], "structure": {"cell": {"a": 4.847, "c": 8.873}, "sites": [["Co", "2b", 0, 0, 0], ["V", "2c", "1/3", "2/3", 0.25], ["As", "2d", "2/3", "1/3", 0.25], ["O", "12i", 0.0071, 0.3657, 0.6365]], "relaxed_in": "r²SCAN+U (U = 2.3 eV on Co and 1 eV on V)", "starting_structure": "a calculated one from the Alexandria database"}, "values": {"mean_charges_e": {"Co": 1.52, "V": 2.39, "As": 2.9, "O": -1.13}, "mean_basin_volumes_Å3": {"Co": 9.4, "V": 6.1, "As": 5.7, "O": 11.5}}, "ground_state": {"method": "r²SCAN+U", "program": "our DFT code", "energy_above_hull_meV_per_atom": 72, "magnetic_order": "antiferromagnetic"}, "run_times": {"this_property": ["Our DFT code, r²SCAN+U single point with Bader charges (18 atoms, 320 k-points, spin-polarised): 30 s on 16 vCPUs (AMD EPYC)."]}}